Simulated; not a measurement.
{"material": "A free film of anatase (I4₁/amd) TiO2 with (101) faces, 6 layers of cations thick, in a 2×1 cell, at its crystal's own lattice, bare, doped with 1 × (1 Y for Ti and 1 interstitial H) in the cell", "series": ["A free film of anatase (I4₁/amd) TiO2 with (101) faces, 6 layers of cations thick, in a 2×1 cell, at its crystal's own lattice, bare, doped with 1 × (a dopant's neutral group) in the cell. What changes is the dopant.", "A free film of TiO2, 6 layers of cations thick, with 4 in each, at its crystal's own lattice, doped with 1 × (1 Y for Ti and 1 interstitial H) in the cell. What changes is the phase and its face."], "method": "Plane-wave PAW DFT in VASP 6.6.1, with static nuclei and a 600 eV cutoff, on a neutral periodic film of Ti23YO48H with 14 Å of vacuum and a dipole correction. It was cut from the crystal's r²SCAN+rVV10 structure (indexed on a cell of 3.775, 3.775 and 9.530 Å at 90.0°, 90.0° and 90.0°), with a face of 7.549 × 5.462 Å at 69.8°. Energies are on a 1×3 k-mesh that is shifted off Γ. Levels are on a 2×2 one with Γ, which can miss a band's edge, and so are HSE06's energies, as differences from r²SCAN+rVV10's. One-shot HSE06 is HSE06's energy and levels on r²SCAN+rVV10's orbitals, without self-consistency. There is no vibrational energy, substrate or electrode. The cell has 24 cation sites, 4 in each layer, so the dopants aren't dilute. At each depth the learned potential PET-MAD, with an electrostatic term of ours, searched their sites and surroundings, from the undoped film's r²SCAN+rVV10 structure. The dopants stay in the named layers of cations, or for an anion beside them, and anything that only balances their charge may lie about a layer further. The middle is only 2 layers under a face's, so it isn't the bulk. It is both central layers, which dopants may share, so the sign of the vacuum's step there can depend on which the search took. r²SCAN+rVV10 relaxed the lowest few, with every atom free and steps from PET-MAD, and the other functionals' values are single points on the lowest that keeps the phase, or failing that the lowest. For the solution energy the undoped film takes up 1 cation of bixbyite Y2O3 and 0.5 H2O and gives off 1 cation of rutile TiO2, with molecules as free ones at 0 K. By our own mark, a doped film keeps its phase if the bonds of the half of its cations that lie furthest from the dopants are, as vectors, within 0.16 Å of the undoped film's on average.", "known_errors": ["r²SCAN+rVV10's segregation energies, against 4 estimated from annealed surfaces (Y in ZrO2 and Al2O3, Ca in MgO and Mg in Al2O3): 143% off on average (our mark is 50%), and 3 are too large in size; 4 of 4 have the right sign. This missed our marks. Their trends across dopants, and the solution energies, are unchecked.", "The crystals' ionisation energies in HSE06, one-shot or self-consistent, against 9 from photoemission on oxides and GaN: 7% off on average (our mark is 10%), and 3 are too large in size; the changes between them are 71% off (mark 50%), and 24 of 27 go the right way. This missed our marks.", "A search with twice the effort, from another seed, found a lower form, by over 0.05 eV a cell, in 3 of 35 of the dopants' depths that keep their phase. The largest gain was 1.05 eV a cell, or 70% of their mean solution energy.", "In PBEsol, Quantum ESPRESSO's energies for each area differ from VASP's by 1.1% on average, in 82 of our bare films.", "On average over the 83 of our bare TiO2 films that had both, one-shot HSE06 differs from self-consistent HSE06 by 1.2% in the energy for each area, -0.04 eV (-0.4%) in the ionisation energy and +0.40 eV (+10.1%) in the gap.", "All these functionals put the anatase, brookite and α-PbO₂-type crystals under rutile, but calorimetry has the first two 27 and 7 meV per cation over it (Ranade et al., 2002), so comparisons of TiO2's phases are biased against rutile.", "A dopant's own empty level may be further off. One-shot gaps are wider than self-consistent ones by 10% in TiO2, 32% in CeO2, and within 5% of them in our other compounds that had both.", "A doped film often has several nearly tied forms, and which is lowest can change the vacuum's step by 1 eV, or as much as its whole size."], "thickness_at_the_crystal's_density_nm": 2.11, "segregation_energy_eV_per_Y": {"about": "The film's energy with the dopants there, over that with them in its middle.", "in the top layer": {"r²SCAN+rVV10": -0.759, "r²SCAN": -0.712, "PBEsol": -0.61, "LDA": -0.708, "one-shot HSE06": -0.712, "methods_agree_on_the_sign": "yes"}, "in the second layer": {"r²SCAN+rVV10": -0.101, "r²SCAN": -0.094, "PBEsol": -0.08, "LDA": -0.082, "one-shot HSE06": -0.094, "methods_agree_on_the_sign": "yes"}}, "about_the_edges": "Against the vacuum beside each face. The film's own edges are its last filled and first empty levels, wherever in the film they lie.", "the_undoped_film's_own_edges_eV": {"r²SCAN+rVV10": {"top": {"ionisation_energy": 7.69, "electron_affinity": 5.09}, "bottom": {"ionisation_energy": 7.7, "electron_affinity": 5.1}, "gap": 2.6}, "one-shot HSE06": {"top": {"ionisation_energy": 8.38, "electron_affinity": 4.27}, "bottom": {"ionisation_energy": 8.39, "electron_affinity": 4.28}, "gap": 4.11}}, "about_the_sites": "Coordinations are Hoppe's effective ones, with their weighted bond lengths, and charges are Bader's.", "with_the_dopants": {"in the top layer": {"search": "PET-MAD relaxed 574 starts, of which 0 left the phase, and r²SCAN+rVV10 relaxed 3. Of PET-MAD's starts, 2 came from the forms that like dopants or hosts take. The others ended +0.00 and +0.14 eV from this one.", "r²SCAN+rVV10_change_in_the_bonds_far_from_them_A": 0.01, "that_change_in_each_layer_from_the_top_A": [0.26, 0.07, 0.03, 0.01, 0.01, 0.01], "solution_energy_eV_per_Y": {"r²SCAN+rVV10": -0.175, "r²SCAN": -0.063, "PBEsol": -0.029, "LDA": -0.329, "one-shot HSE06": -0.002, "methods_agree_on_the_sign": "too close to tell"}, "change_from_the_undoped_film_in_the_top's_vacuum_over_the_bottom's_eV": {"r²SCAN+rVV10": -1.49, "r²SCAN": -1.49, "PBEsol": -1.45, "LDA": -1.46}, "the_film's_own_edges_eV": {"r²SCAN+rVV10": {"top": {"ionisation_energy": 6.17, "electron_affinity": 3.56}, "bottom": {"ionisation_energy": 7.67, "electron_affinity": 5.07}, "gap": 2.61}, "one-shot HSE06": {"top": {"ionisation_energy": 6.87, "electron_affinity": 2.75}, "bottom": {"ionisation_energy": 8.37, "electron_affinity": 4.25}, "gap": 4.12}}, "r²SCAN+rVV10_sites": [{"what": "Y", "depth_under_the_top_layer_A": -0.65, "coordination": 5.0, "bond_A": 2.165, "bader_charge_e": 2.25}, {"what": "H", "depth_under_the_top_layer_A": -1.91, "distances_to_those_before_A": [2.97]}]}, "in the second layer": {"search": "PET-MAD relaxed 574 starts, of which 0 left the phase, and r²SCAN+rVV10 relaxed 3. Of PET-MAD's starts, 2 came from the forms that like dopants or hosts take. The others ended +0.01 and +0.18 eV from this one.", "r²SCAN+rVV10_change_in_the_bonds_far_from_them_A": 0.01, "that_change_in_each_layer_from_the_top_A": [0.14, 0.23, 0.06, 0.03, 0.01, 0.01], "solution_energy_eV_per_Y": {"r²SCAN+rVV10": 0.482, "r²SCAN": 0.554, "PBEsol": 0.501, "LDA": 0.296, "one-shot HSE06": 0.617, "methods_agree_on_the_sign": "yes"}, "change_from_the_undoped_film_in_the_top's_vacuum_over_the_bottom's_eV": {"r²SCAN+rVV10": -0.23, "r²SCAN": -0.23, "PBEsol": -0.2, "LDA": -0.2}, "the_film's_own_edges_eV": {"r²SCAN+rVV10": {"top": {"ionisation_energy": 7.45, "electron_affinity": 4.81}, "bottom": {"ionisation_energy": 7.68, "electron_affinity": 5.04}, "gap": 2.65}, "one-shot HSE06": {"top": {"ionisation_energy": 8.15, "electron_affinity": 3.99}, "bottom": {"ionisation_energy": 8.38, "electron_affinity": 4.22}, "gap": 4.16}}, "r²SCAN+rVV10_sites": [{"what": "Y", "depth_under_the_top_layer_A": 3.21, "coordination": 5.8, "bond_A": 2.171, "bader_charge_e": 2.25}, {"what": "H", "depth_under_the_top_layer_A": 2.24, "distances_to_those_before_A": [2.73]}]}, "in the middle": {"search": "PET-MAD relaxed 574 starts, of which 0 left the phase, and r²SCAN+rVV10 relaxed 3. Of PET-MAD's starts, 2 came from the forms that like dopants or hosts take. The others ended +0.01 and +0.06 eV from this one.", "r²SCAN+rVV10_change_in_the_bonds_far_from_them_A": 0.02, "that_change_in_each_layer_from_the_top_A": [0.01, 0.02, 0.05, 0.22, 0.12, 0.04], "solution_energy_eV_per_Y": {"r²SCAN+rVV10": 0.583, "r²SCAN": 0.648, "PBEsol": 0.581, "LDA": 0.379, "one-shot HSE06": 0.71, "methods_agree_on_the_sign": "yes"}, "change_from_the_undoped_film_in_the_top's_vacuum_over_the_bottom's_eV": {"r²SCAN+rVV10": 0.14, "r²SCAN": 0.14, "PBEsol": 0.12, "LDA": 0.12}, "the_film's_own_edges_eV": {"r²SCAN+rVV10": {"top": {"ionisation_energy": 7.67, "electron_affinity": 5.0}, "bottom": {"ionisation_energy": 7.54, "electron_affinity": 4.87}, "gap": 2.67}, "one-shot HSE06": {"top": {"ionisation_energy": 8.37, "electron_affinity": 4.17}, "bottom": {"ionisation_energy": 8.24, "electron_affinity": 4.04}, "gap": 4.2}}, "r²SCAN+rVV10_sites": [{"what": "Y", "depth_under_the_top_layer_A": 11.15, "coordination": 5.8, "bond_A": 2.171, "bader_charge_e": 2.25}, {"what": "H", "depth_under_the_top_layer_A": 12.06, "distances_to_those_before_A": [2.75]}]}}, "r²SCAN+rVV10_structure_with_the_dopants_in_the_top_layer": {"cell_A": [[7.549, 0.0, 0.0], [1.887, 5.125, 0.0], [0.0, 0.0, 34.6]], "fractional_positions": {"H": "0.5471 0.4792 0.7983", "O": "0.6470 0.3638 0.7831; 0.1875 0.2787 0.7749; 0.0675 0.8346 0.7646; 0.5167 0.8544 0.7603; 0.8591 0.5812 0.7337; 0.3531 0.5871 0.7276; 0.7094 0.1868 0.7089; 0.2073 0.1530 0.7060; 0.6056 0.6135 0.6740; 0.0963 0.5966 0.6739; 0.4574 0.1776 0.6487; 0.9576 0.1739 0.6481; 0.7786 0.8919 0.6316; 0.2805 0.8843 0.6315; 0.6364 0.4588 0.6065; 0.1381 0.4553 0.6055; 0.0310 0.8807 0.5726; 0.5316 0.8828 0.5725; 0.8889 0.4516 0.5470; 0.3888 0.4524 0.5468; 0.7107 0.1642 0.5305; 0.2111 0.1635 0.5302; 0.5685 0.7340 0.5047; 0.0681 0.7344 0.5045; 0.9617 0.1594 0.4714; 0.4624 0.1594 0.4713; 0.3193 0.7304 0.4455; 0.8195 0.7303 0.4455; 0.6416 0.4413 0.4292; 0.1418 0.4412 0.4292; 0.4985 0.0142 0.4032; 0.9987 0.0142 0.4032; 0.8918 0.4414 0.3704; 0.3918 0.4415 0.3704; 0.7484 0.0153 0.3441; 0.2484 0.0154 0.3441; 0.5712 0.7239 0.3283; 0.0713 0.7239 0.3283; 0.4265 0.3035 0.3016; 0.9264 0.3035 0.3015; 0.8168 0.7418 0.2701; 0.3168 0.7418 0.2701; 0.6755 0.3074 0.2423; 0.1755 0.3074 0.2423; 0.4962 0.0244 0.2204; 0.9962 0.0244 0.2204; 0.8493 0.6123 0.2017; 0.3493 0.6123 0.2017", "Y": "0.7631 0.9714 0.7621", "Ti": "0.2589 0.9604 0.7498; 0.1284 0.5028 0.7338; 0.6186 0.5370 0.7270; 0.6906 0.2477 0.6526; 0.1871 0.2546 0.6508; 0.0493 0.8094 0.6292; 0.5462 0.8180 0.6271; 0.6208 0.5238 0.5508; 0.1200 0.5277 0.5501; 0.9799 0.0889 0.5272; 0.4789 0.0904 0.5263; 0.5514 0.8022 0.4490; 0.0510 0.8043 0.4488; 0.9108 0.3654 0.4261; 0.4103 0.3657 0.4258; 0.4804 0.0870 0.3468; 0.9803 0.0878 0.3467; 0.8412 0.6448 0.3259; 0.3410 0.6447 0.3258; 0.4068 0.3823 0.2426; 0.9067 0.3825 0.2426; 0.7712 0.9245 0.2266; 0.2712 0.9244 0.2266"}}, "run_times": ["a crystal's r²SCAN+rVV10 relaxation in VASP, with steps from PET-MAD, 2 runs (6 atoms): 218 to 370 s each on 8 vCPUs (AMD EPYC, Intel Xeon).", "a search of the faces with the learned potential PET-MAD, 4 runs (36 to 72 atoms): 168 to 471 s each on 16 vCPUs (AMD EPYC, Intel Xeon).", "a film's r²SCAN+rVV10 relaxation in VASP, with steps from PET-MAD (36 atoms): 1,035 s on 16 vCPUs (AMD EPYC).", "a film's r²SCAN+rVV10 relaxation in VASP, with steps from PET-MAD, 12 runs (72 to 73 atoms): 748 to 2,743 s each on 32 vCPUs (AMD EPYC, Intel Xeon).", "a search of the dopants' sites with the learned potential PET-MAD, 12 runs (73 atoms): 181 to 345 s each on 32 vCPUs (AMD EPYC, Intel Xeon).", "a search of the dopants' sites with the learned potential PET-MAD, 4 runs (73 atoms): 26 to 87 s each on 8 vCPUs (AMD EPYC).", "a film's single points in VASP, in r²SCAN+rVV10, r²SCAN, PBEsol and the LDA, with Bader's charges by critic2, 4 runs (72 to 73 atoms): 1,513 to 3,496 s each on 32 vCPUs (AMD EPYC).", "a film's one-shot HSE06 single point in VASP, after one in r²SCAN+rVV10, 4 runs (72 to 73 atoms): 1,252 to 2,172 s each on 32 vCPUs (AMD EPYC, Intel Xeon).", "a crystal's single points in VASP, in r²SCAN+rVV10, r²SCAN, PBEsol and the LDA, with Bader's charges by critic2, 2 runs (6 to 12 atoms): 170 to 192 s each on 8 vCPUs (AMD EPYC).", "a crystal's one-shot HSE06 single point in VASP, after one in r²SCAN+rVV10, 2 runs (6 to 12 atoms): 230 to 351 s each on 8 vCPUs (AMD EPYC, Intel Xeon).", "a crystal's r²SCAN+rVV10 relaxation in VASP, with steps from PET-MAD (40 atoms): 1,171 s on 32 vCPUs (AMD EPYC).", "a crystal's single points in VASP, in r²SCAN+rVV10, r²SCAN, PBEsol and the LDA, with Bader's charges by critic2 (40 atoms): 1,337 s on 32 vCPUs (AMD EPYC).", "a crystal's one-shot HSE06 single point in VASP, after one in r²SCAN+rVV10 (40 atoms): 751 s on 16 vCPUs (AMD EPYC).", "a molecule's r²SCAN+rVV10 relaxation in VASP, and its single points in the other functionals (3 atoms): 457 s on 16 vCPUs (AMD EPYC)."]}